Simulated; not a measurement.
{"film": "amorphous In–Zn oxide (In:Zn = 1:5)", "defect": "an oxygen vacancy", "method": "Plane-wave PAW DFT in VASP 6.6.1, with the potentials In_d, Ga_d_GW, Zn, O and H, at 450 eV, in a periodic amorphous cell of about 72 metal atoms, made self-consistent at the one k-point (¼, ¼, ¼). Each run begins with a rough one in PBEsol, which in a charged cell gives a BRMIX warning, as it starts from neutral atoms. Every run is a single point at a structure that r²SCAN relaxed in our DFT code, in a cell that a learned potential had quenched. A defect's structure is a minimum from a search about one site. It needn't be the lowest there, nor its charge the stable one. The cell has one defect for about 100 O, and a uniform background cancels any charge. Its O are matched to the perfect film's by the least movement, which also names any vacant site, and a distance from the defect is from the nearest of that site and its H. r²SCAN and LAK are meta-GGAs, and HSE06 is a screened hybrid. A shift is a core electron's binding energy, as XPS sees it, less its element's mean in the perfect cell. An initial-state shift has no hole, and is that of the depth of r²SCAN's 1s level, for the metals too. A shift with the hole comes from the cost in total energy of taking an electron from one atom's O 1s, In 3d, Ga 2p or Zn 2p shell and out of the cell, while the valence electrons relax, without spin, and the atoms and the other core electrons are held. That cost less the 1s level's depth is set against its mean over eight O, or two atoms of that metal, drawn at random from the perfect cell, and the difference is added to the initial-state shift. A defect's cell is aligned with the perfect one on the levels of the half of the atoms that lie furthest from the defect. The atoms described are any hydroxyl's O, the nearest metal to any H on metal and, where electrons are trapped, the nearby metal or pair of metals whose spheres gain most s electrons in r²SCAN. Beside an H, those must also match the metals that hold the electrons in our DFT code. If that leaves no O or no metal, the most changed one is added, which is that within 4 Å whose 1s level the defect moves most, up or down. In, Ga and Zn count as bonded to O within 2.65, 2.35 and 2.5 Å, and to H within 2.45, 2.2 and 2.25, and H to O within 1.3.", "film's_making": "The film is modelled by 6 cubic, periodic and stoichiometric cells of 150 atoms, with no surface and no hydrogen of their own. A learned potential cooled each from a melt, at 30 K/ps from 1,900 to 700 K, at no pressure. Most compositions were cooled more slowly, but those like this one then tend to crystallise. 2 more of this film's cells were dropped for beginning to crystallise. r²SCAN relaxed the cells to zero pressure, though a cube keeps a shear stress of about 1 GPa, and aged them: it put a vacancy (neutral, and +2) or a proton at each O, or a hydride beside each metal atom, relaxed, undid that and relaxed again, and kept any form that was over 0.04 eV lower with no O–O or metal–metal bond. A wider search can still find lower ones. A sputtered or ALD film isn't made so, and its structure may differ.", "known_errors": "An initial-state shift can have the wrong sign beside a defect: in our first 450 or so defects, r²SCAN's hole added 0.4 to 1.0 eV at a hydroxyl, and took 0.3 to 1.0 eV from a metal with trapped electrons, 0.2 ± 0.1 from a hydride's metal and 0.1 ± 0.2 from an O beside a vacancy. Beside a charged defect that was alone, with no free carriers, the shifts would be roughly 0.2 eV higher for each positive charge and lower for each negative one, which can be 100% of them, and that isn't added. The few drawn atoms leave the zero of the shifts with a hole unsure by about 0.04 eV, or 8% of a shift of 0.5 eV. In five defects' cells, a cutoff of 600 eV or four k-points moved r²SCAN's shifts by at most 0.01 eV, or 2% of their mean size. Between gases, such shifts were within about 5% of those of PySCF with all electrons, though each metal had only two or three gases. No larger cell was tried, and no second code has repeated a film.", "lab_check": "Against hydroxyls' measured O 1s shifts in eight crystalline hydroxides and oxyhydroxides, r²SCAN's were 14% (0.16 eV) off on average, mostly too small, which passes our bar of 25%. LAK's and HSE06's were 12% off. In amorphous InGaZnO₄, ZnGa₂O₄ and ZnAl₂O₄, seven separations of O 1s from a metal's line, less the same in that metal's own oxide, were 92% (0.23 eV) off in r²SCAN, which misses that bar, though the sources themselves scatter by 0.1 to 0.3 eV. The shifts of metal–metal bonds in GaSe and InSe had the right sign and were 33% too small, but are too few for a test. No shift at a vacancy or a hydride was checked.", "series": "XPS shifts: oxygen vacancies in amorphous In–Zn oxide (In:Zn = 1:5)", "cell": {"name": "cell 6, site 103", "atoms_with_no_defect": "In12 Zn60 O78", "side_Å": 12.22, "film's_density_g/cm³": 5.92}, "charge": "0", "metals_about_the_vacant_site_in_the_perfect_film": "InZn3", "atoms_within_4_Å_of_the_defect_or_described_below,_by_their_numbers_in_this_cell,_xyz_in_Å": "the vacant site: 0.00 0.00 0.00; Zn 68: -0.82 1.38 -0.47; Zn 12: -1.01 -1.59 0.31; Zn 56: 0.14 -0.56 -1.91; O 120: -1.57 0.63 1.54; In 11: 0.22 0.76 2.44; O 91: 0.17 -2.39 1.63; O 110: 1.45 -2.07 -1.66; Zn 20: 2.42 1.51 -1.08; O 136: 0.90 2.44 -1.60; O 141: 2.19 0.09 2.27; O 102: -2.70 1.23 -1.12; Zn 13: 1.56 -2.76 0.18; O 139: -0.96 3.15 0.37; O 115: -1.63 -1.23 -2.66; Zn 45: -3.03 -0.68 -1.32; O 83: -2.95 -1.57 0.45; Zn 71: 3.41 -0.48 0.84; O 135: 3.50 0.02 -1.06; Zn 14: 1.53 -1.80 2.91; Zn 23: -3.02 -0.61 2.14; O 121: 0.56 0.21 -3.71; Zn 62: -2.08 2.66 1.87; O 109: -1.56 -3.57 -0.42; O 114: 0.66 2.72 2.84", "about_this_form": ["In r²SCAN this form's highest filled level lies over the conduction edge or within 0.3 eV of it, so in a larger cell the band may take its electrons."], "atoms": [{"line": "O 1s of atom 120", "is": "the most changed O within 4 Å", "neighbours_(and_how_many_O_each_metal_has)": "In at 2.01 Å (4 O), Zn at 2.01 Å (4 O), Zn at 2.12 Å (4 O), Zn at 2.27 Å (4 O)", "from_the_defect_Å": 2.29, "in_the_perfect_film": "Zn at 1.91 Å (4 O), Zn at 1.93 Å (4 O), In at 2.02 Å (5 O)", "moved_from_there_Å": 0.82, "initial-state_shift_in_r²SCAN_eV": -0.01, "of_which_the_change_from_the_perfect_film_eV": 0.6, "shift_with_the_hole_eV": {"r²SCAN": -0.33, "LAK": -0.39, "HSE06": -0.37}}, {"line": "Zn 2p of atom 56", "is": "a metal with a share of the trapped electrons", "neighbours": "O at 2.01, 2.01 and 2.04 Å; nearest metal Zn at 2.60 Å", "from_the_defect_Å": 1.99, "in_the_perfect_film": "O at 1.96, 1.97, 2.01 and 2.04 Å; nearest metal Zn at 2.95 Å", "moved_from_there_Å": 0.17, "s_electrons_gained_in_r²SCAN": 0.07, "initial-state_shift_in_r²SCAN_eV": 0.44, "of_which_the_change_from_the_perfect_film_eV": 0.48, "shift_with_the_hole_eV": {"r²SCAN": -0.46, "LAK": -0.51, "HSE06": -0.56}}], "other_atoms_within_4_Å": {"columns": "the atom (and its neighbours), its distance from the defect in Å, its initial-state shift in r²SCAN, and the change in that from the perfect film, in eV", "rows": ["Zn 68 (4 O) 1.67 0.36 0.29", "Zn 12 (3 O, was 4 O) 1.90 0.56 0.33", "In 11 (4 O, was 5 O) 2.57 0.27 0.32", "O 91 (Zn4) 2.90 0.16 0.07", "O 110 (Zn4) 3.02 -0.10 -0.07", "Zn 20 (3 O) 3.05 0.79 -0.06", "O 136 (InZn3) 3.06 0.10 -0.42", "O 141 (InZn3) 3.16 0.43 0.20", "O 102 (Zn4) 3.17 0.00 -0.26", "Zn 13 (4 O) 3.18 -0.10 -0.02", "O 139 (InZn3, was In2Zn2) 3.31 -0.70 -0.29", "O 115 (Zn4) 3.35 -0.22 -0.17", "Zn 45 (4 O) 3.37 -0.40 -0.09", "O 83 (Zn4) 3.37 -0.40 -0.18", "Zn 71 (4 O) 3.54 0.16 0.04", "O 135 (Zn4) 3.66 0.12 0.04", "Zn 14 (5 O) 3.75 0.05 0.12", "Zn 23 (4 O) 3.76 -0.28 0.13", "O 121 (InZn3) 3.76 -0.43 -0.12", "Zn 62 (4 O) 3.86 -0.21 0.04", "O 109 (InZn3) 3.92 -0.10 -0.17", "O 114 (In2Zn2) 3.99 0.02 0.23"]}, "initial-state_shifts_in_r²SCAN_of_the_cell's_77_O": {"mean_change_from_the_perfect_film_of_the_13_within_4_Å_eV": -0.04, "greatest_eV": {"here": 0.53, "at_the_same_sites_in_the_perfect_film": 0.56}, "number_over_+0.8_eV": {"here": 0, "at_the_same_sites_in_the_perfect_film": 0}}, "mean_seconds_for_one_hole_on_16_vCPUs,_with_the_last_two_starting_from_r²SCAN's_orbitals": {"the start in PBEsol": 152, "r²SCAN": 263, "LAK": 307, "HSE06": 1652}, "run_times": ["r²SCAN ground state, with core levels and field gradients, in VASP, 2 runs (149 to 150 atoms): 405 to 516 s each on 16 vCPUs (AMD EPYC).", "single points with a core hole in r²SCAN, then LAK, then HSE06, in VASP, 2 runs (149 atoms): 1,619 to 3,130 s each on 16 vCPUs (AMD EPYC, Intel Xeon).", "LAK ground state, with core levels and field gradients, in VASP (149 atoms): 316 s on 16 vCPUs (AMD EPYC).", "HSE06 ground state, with core levels and field gradients, in VASP (149 atoms): 2,821 s on 16 vCPUs (Intel Xeon)."]}